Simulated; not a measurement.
{"reaction": "[Co(C₅H₇O₂)(H₂O)₄]²⁺ ⇌ [Co(C₅H₇O₂)(OH)(H₂O)₃]⁺ + H⁺", "what": "Loss of a proton from Co(III) with 1 × acetylacetonate, at a net charge of +2", "ligand": {"name": "acetylacetonate", "as_a_neutral_molecule": "C₅H₈O₂", "SMILES_without_its_movable_protons,_and_with_its_donors_numbered": "CC(=[O:1])[CH-:3]C(C)=[O:2]"}, "about": "An equilibrium in water at 25 °C and infinite dilution, of the sort that decides what wet etches, cleans and polishes dissolve and keep in solution. A complex here has one central atom, and is given in its lowest form found, with whatever number of bound waters that has. Ions and ligands are crossed to fill series, so many of these species would really precipitate, polymerise or react further, or form too slowly to be seen, and none of that is considered.", "series": ["Loss of a proton from M(III) with 1 × acetylacetonate, at a net charge of +2", "Loss of a proton from Co(III) with 1 × L, at a net charge of +2", "Loss of a proton from Co(III) with n × acetylacetonate, at a net charge of +3 − n", "Loss of a proton from Co(III) with 1 × acetylacetonate, at a net charge of q"], "method": {"solvent": "There are two models of the water, both inside a continuum. The fuller one gives each solute 12 explicit outer waters, beyond any that are bound to its centre. The other has no outer waters. The continuum has no hydrogen bonds, and hydrates small or highly charged ions too weakly, so without outer waters a reaction that neutralises charge is often too favourable by many powers of ten.", "structures": "The learned potential OrbMol-v2, with a cheap continuum and corrections from DFT, searched the number of bound waters, the donors, the protons' places, the shape and the conformation. The lowest forms were then relaxed in B3LYP-D4 by PySCF, in C-PCM water with SMD's radii, with def2-SVP on H to F, def2-TZVP on heavier atoms (less the main groups' f functions), and diffuse functions on N, chalcogens and halogens. They were ranked by their free energy in ωB97M-V, the main method, less 8 kJ/mol for each bound water, which is our estimate of its gain from outer waters. The lowest was given outer waters, as were any close second and any likely form with one or two more bound waters, which may last only among outer ones. The lowest of those was then taken, by that method and the potential's vibrations, or by DFT's own where those were in doubt. It's used in every method. The model with no outer waters uses the form from which that cluster was begun, which needn't be its own lowest. Except under its clusters, a species is described below as it is with no outer waters.", "outer_waters": "The learned potential searched about 250 arrangements of the outer waters on that form, and B3LYP-D4 relaxed the whole of the likeliest cluster in which the solute keeps its protons and ligands. Its vibrations are from one-sided differences of DFT's forces, less the potential's estimate of their anharmonic error. A solute X has the chemical potential of X(H₂O)₁₂, less that of (H₂O)₁₂ at a twelfth of the liquid's concentration. One minimum so stands for the liquid's many arrangements. Bound waters may come off as it relaxes, which leaves more than 12 outer ones, and those further ones are subtracted at water's own chemical potential. The solute's conformation isn't searched again among the waters, so it may keep an inner hydrogen bond that they would really open. A free ligand, or an ion with only water's ligands, usually has the mean of two or three independent searches. Any CCSD(T) value with outer waters is ωB97M-V's, plus what CCSD(T) changes in the reaction without them, in which each proton is for this counted as H₃O⁺ less H₂O. There is none if a species has another form among the waters.", "free_energies": "All methods share the terms for nuclear motion: a rigid rotor with B3LYP-D4's unscaled harmonic vibrations, from differences of its forces, with Grimme's free-rotor entropy for modes under about 100 cm⁻¹. Small imaginary wavenumbers, which waters' nearly free turns often give, count as real. The terms include the spin's multiplicity and the symmetry number, which for a complex and its clusters is that of its donors on the nearest ideal polyhedron, halved if it's chiral and its ligand isn't. A linear complex has the whole molecule's, if that is larger. Other forms, conformers and orbital degeneracy aren't counted. Solutes are at 1 mol/L, and water is the pure liquid.", "stand_ins": "So it searched again, with a closed-shell element standing in for the centre, for the forms of [Co(C₅H₇O₂)(H₂O)₄]²⁺, and for the forms of [Co(C₅H₇O₂)(OH)(H₂O)₃]⁺. DFT relaxed both results with the real element, and the second was taken if it was clearly lower or a new form.", "energies": "Final energies are single points by PySCF, in the def2-TZVPD basis with density fitting, in SMD's continuum of water at 25 °C, with SMD18's radii for Br and I and at least 2 Å for each metal. Elements past Kr have def2's scalar-relativistic core potentials, and there is no other relativity, no spin–orbit coupling and no counterpoise correction. The second continuum is C-PCM, with 1.2 times the van der Waals radii (1.32 Å for H, and at least 2.4 Å for metals) and no surface tensions. The values in a vacuum are on the same structures. There most ions with two or more negative charges don't bind their last electrons, which only the basis holds in. CCSD(T) is a composite estimate of its basis limit in a vacuum, with ωB97M-V's solvation energy added: Hartree–Fock in quadruple zeta, MP2's correlation extrapolated from triple and quadruple zeta (both by PySCF), and Psi4's DLPNO-CCSD(T) less its local MP2 in triple zeta, with its normal cut-offs, but for a tight one on pairs and looser ones on triples. The bases are jun-cc-pV(n+d)Z for H, B to F and Al to Cl, cc-pwCVnZ for the d block, and aug-cc-pwCVnZ less its highest diffuse shell for the heavier p block, with core potentials from Cu on. The d block's outer cores and the heavier p block's d shells are correlated, and other cores are frozen. On 14 small reactions of ours, the local approximation was 0.014 eV (0.6% of their mean size) from canonical CCSD(T) on average, and at most 0.04 eV (3%), and bound every complex a little too weakly.", "water": "With outer waters, a water molecule's chemical potential is the step from (H₂O)₁₂ to (H₂O)₁₃, by the means of about 16 searches of each. Without them, it's that of one molecule in the continuum, at 55.34 mol/L.", "protons": "With outer waters, the proton's chemical potential is calculated, as the step from (H₂O)₁₂ to H⁺(H₂O)₁₂. Without them it isn't calculated: its hydration free energy is −1112.5 kJ/mol, which Tissandier and colleagues derived from measurements (as given by Kelly, Cramer and Truhlar, J. Phys. Chem. B 111, 408).", "properties": "Charges, spins and Wiberg's bond orders are of ωB97M-V's orbitals in SMD, in intrinsic atomic orbitals that are built on the free atoms' Hartree–Fock orbitals. The frontier levels are that calculation's too, where the lowest empty one is often a diffuse state, and the dipole is about the centre of mass.", "tests": "Of 464 species that were searched again with twice the starts, 13 came out over 14 kJ/mol lower with outer waters, which is 2.5 powers of ten in a constant, and 13 as much higher. The largest fall was 25 kJ/mol. Of 925 searches of outer waters on ions that had several, 1 ended over 25 kJ/mol above their middle one, or the lower of two. Such a stray is left out, but wouldn't be noticed in a complex with a ligand, which nearly always has only one. In 189 reactions with no outer waters, ωB97M-V/def2-QZVPPD was 2.9 kJ/mol from the main method on average (4.2% of their free energies' mean size). In 189 reactions with no outer waters, ωB97M-V by Psi4 was 0.9 kJ/mol from the main method on average (1.3% of their free energies' mean size).", "runs": "The runs below include those on rival forms, whose warnings needn't apply to the forms that are used."}, "results": [{"model": "with 12 outer waters", "equation": "[Co(C₅H₇O₂)(H₂O)₄]²⁺ ⇌ [Co(C₅H₇O₂)(OH)(H₂O)₃]⁺ + H⁺", "known_error": "Against 183 pKa values of complexes and oxoacids that were measured, or follow from measured constants, ωB97M-V's values with 12 outer waters were 1.6 powers of ten off on average (26% of their mean size), with a mean error of −0.3. The other methods' average misses were: PBE0-D3(BJ) 2.2, r²SCAN-D4 2.6, CCSD(T) 2.1 (on 81). Between like-charged cases that differ only in the ion or the ligand, the 1548 changes were off by 55% of their measured mean size, and 90% of the 1221 of a power of ten or more had the right sign. Within one oxidation state, the 563 changes were off by 80% of their measured mean size, and 85% of the 362 of a power of ten or more had the right sign. The check of ωB97M-V, whose marks were 2 powers of ten, 50% and 85%, was missed. For the 27 with this case's charges, the mean error was −0.4, with a standard deviation of 1.6. Too few have this ion or this ligand to give an error for those.", "scatter": "Independent searches of one solute's outer waters scatter by about 6 kJ/mol, which here is a standard deviation of about 1.4 in the value.", "pKa": {"ωB97M-V": 6.4, "PBE0-D3(BJ)": 6.1, "r²SCAN-D4": 4.8, "CCSD(T)": 5.4}, "agreement": "The 4 methods agree in sign, and span 1.6, or 25% of ωB97M-V's value. They share the structures and the model of the water, whose errors aren't in that spread."}, {"model": "with no outer waters", "equation": "[Co(C₅H₇O₂)(H₂O)₄]²⁺ ⇌ [Co(C₅H₇O₂)(OH)(H₂O)₃]⁺ + H⁺", "known_error": "Against 184 pKa values of complexes and oxoacids that were measured, or follow from measured constants, ωB97M-V's values with no outer waters were 3.7 powers of ten off on average (61% of their mean size), with a mean error of −1.6. The other methods' average misses were: PBE0-D3(BJ) 3.7, r²SCAN-D4 3.6, LC-ωPBE-D3(BJ) 3.8, CCSD(T) 4.3 (on 98). Between like-charged cases that differ only in the ion or the ligand, the 1583 changes were off by 91% of their measured mean size, and 87% of the 1256 of a power of ten or more had the right sign. Within one oxidation state, the 564 changes were off by 118% of their measured mean size, and 85% of the 363 of a power of ten or more had the right sign. The check of ωB97M-V, whose marks were 2 powers of ten, 50% and 85%, was missed. For the 27 with this case's charges, the mean error was −3.1, with a standard deviation of 2.6. Too few have this ion or this ligand to give an error for those.", "pKa": {"ωB97M-V": -1.3, "PBE0-D3(BJ)": 1.3, "r²SCAN-D4": -0.2, "LC-ωPBE-D3(BJ)": 1.2, "CCSD(T)": -0.6}, "agreement": "The 5 methods differ in sign, and span 2.6, or 200% of ωB97M-V's value. They share the structures and the model of the water, whose errors aren't in that spread.", "in_another_continuum": {"ωB97M-V in C-PCM": -5.1}}], "free_energy's_parts_kJ_per_mol": {"ωB97M-V energy in a vacuum": 581.9, "ωB97M-V SMD solvation": 579.5, "the protons' cited hydration": -1112.5, "B3LYP-D4 nuclear motion, with spin and symmetry": -56.4, "total with no outer waters": -7.5, "ωB97M-V change to the model with outer waters": 44.1, "total with 12 outer waters": 36.6}, "species": [{"species": "[Co(C₅H₇O₂)(H₂O)₄]²⁺", "spin": "singlet", "spins_tried": ["singlet", "quintet"], "coordination_number": 6, "shape": "octahedral", "opposite_each_other": ["H₂O and H₂O", "H₂O and carbonyl O of C₅H₇O₂", "H₂O and carbonyl O of C₅H₇O₂"], "bonds_to_the_centre": [{"donor": "carbonyl O of C₅H₇O₂", "B3LYP-D4_lengths_Å": [1.849, 1.85], "ωB97M-V_bond_orders": [0.47, 0.47]}, {"donor": "H₂O", "B3LYP-D4_lengths_Å": [1.928, 1.929, 1.959, 1.959], "ωB97M-V_bond_orders": [0.34, 0.34, 0.28, 0.28]}], "ωB97M-V_charges_e": {"Co": 1.48, "C₅H₇O₂": -0.3, "H₂O, on average": 0.21}, "most_positive_proton": {"on": "O", "ωB97M-V_charge_e": 0.452, "B3LYP-D4_bond_length_Å": 0.975}, "ωB97M-V_levels_eV": {"highest filled": -9.494, "lowest empty": -0.876}, "ωB97M-V_dipole_D": 11.33, "ωB97M-V_SMD_solvation_energy_kJ_per_mol": -866.4, "CCSD_T1_diagnostic": 0.0281, "B3LYP-D4_zero_point_energy_kJ_per_mol": 570.2, "symmetry_number": 2, "searched": {"relaxations by the learned potential": 660, "constitutions ranked by DFT": 49, "forms that DFT began to relax": 23}, "other_forms": [{"form": "[Co(C₅H₇O₂)(H₂O)₄]²⁺", "spin": "quintet", "shape": "octahedral", "donors": {"carbonyl O of C₅H₇O₂": 2, "H₂O": 4}, "free_energy_above_it_with_no_outer_waters_kJ_per_mol": {"ωB97M-V": -27.2, "PBE0-D3(BJ)": -37.7, "r²SCAN-D4": 36.1, "LC-ωPBE-D3(BJ)": -32.7}}], "B3LYP-D4_harmonic_wavenumbers_cm⁻¹": "55 73 77 95 117 126 140 152 159 171 192 201 207 219 232 270 271 305 323 331 425 438 447 450 487 492 572 588 604 654 664 682 685 718 760 782 810 820 844 971 976 1026 1034 1037 1052 1215 1311 1353 1357 1376 1415 1416 1427 1443 1552 1581 1585 1588 1591 1596 3041 3041 3119 3119 3171 3171 3240 3694 3698 3702 3705 3768 3769 3773 3774", "B3LYP-D4_atoms_Å": "Co 0.000 0.000 0.000; C -4.072 -0.308 0.623; C -2.766 0.286 0.190; O -1.742 -0.456 0.425; C -2.714 1.548 -0.415; C -1.533 2.171 -0.837; C -1.562 3.528 -1.473; O -0.356 1.664 -0.723; H -4.213 -1.278 0.119; H -4.036 -0.505 1.707; H -4.914 0.356 0.395; H -3.651 2.080 -0.564; H -1.125 3.461 -2.483; H -2.583 3.923 -1.537; H -0.931 4.216 -0.888; O 0.183 0.835 1.728; O -0.267 -0.792 -1.738; O 0.541 -1.703 0.802; O 1.879 0.310 -0.458; H 0.670 0.274 2.358; H 0.576 -0.958 -2.200; H 2.029 1.230 -0.745; H -0.228 -2.274 0.981; H -0.723 -1.652 -1.692; H 1.142 -2.230 0.245; H 0.667 1.680 1.687; H 2.499 0.156 0.278", "forms_compared_with_outer_waters": {"about": "Each is from its own search, and as DFT left it. Their free energies are by ωB97M-V and B3LYP-D4's vibrations, since the learned potential's were in doubt here.", "forms": [{"form": "[Co(C₅H₇O₂)(H₂O)₄]²⁺", "spin": "singlet", "shape": "octahedral", "donors": {"carbonyl O of C₅H₇O₂": 2, "H₂O": 4}, "free_energy_kJ_per_mol": 0}, {"form": "[Co(C₅H₇O₂)(H₂O)₄]²⁺", "spin": "quintet", "shape": "octahedral", "donors": {"carbonyl O of C₅H₇O₂": 2, "H₂O": 4}, "free_energy_kJ_per_mol": 17}]}, "its_clusters_with_outer_waters": [{"hydrogen_bonds_given_to_the_outer_waters": 8, "hydrogen_bonds_taken_from_them": 1, "ωB97M-V_charge_on_them_e": 0.67, "B3LYP-D4_bonds_to_the_centre_Å": {"carbonyl O of C₅H₇O₂": [1.869, 1.879], "H₂O": [1.918, 1.925, 1.938, 1.942]}, "ωB97M-V_chemical_potential_less_that_with_no_outer_waters_kJ_per_mol": -66.4}], "the_first_cluster's_B3LYP-D4_atoms_Å": "Co 0.000 0.000 0.000; C -4.055 0.409 0.858; C -2.686 0.768 0.360; O -1.768 -0.094 0.631; C -2.468 1.970 -0.319; C -1.204 2.428 -0.722; C -1.043 3.788 -1.335; O -0.115 1.768 -0.596; H -4.313 -0.606 0.521; H -4.045 0.395 1.960; H -4.812 1.124 0.513; H -3.324 2.619 -0.493; H -0.574 3.684 -2.326; H -2.002 4.311 -1.431; H -0.358 4.384 -0.711; O 0.543 0.648 1.729; O -0.598 -0.582 -1.727; O 0.232 -1.828 0.613; O 1.818 0.008 -0.670; H 1.119 0.008 2.233; H 0.084 -1.159 -2.169; H 2.171 0.932 -0.803; H -0.592 -2.382 0.600; H -1.422 -1.166 -1.669; H 0.923 -2.359 0.136; H 1.062 1.506 1.668; H 2.476 -0.450 -0.078; O 2.222 -3.212 -0.575; H 2.332 -4.143 -0.332; H 2.907 -2.705 -0.078; O 1.883 2.921 1.539; H 2.325 2.839 0.660; H 2.601 3.007 2.184; O 2.911 2.437 -0.953; H 3.896 2.407 -1.064; H 2.574 2.994 -1.671; O 1.051 -2.360 -2.884; H 1.677 -2.086 -3.571; H 1.594 -2.706 -2.136; O 2.071 -1.044 3.144; H 1.424 -1.730 3.470; H 2.467 -0.649 3.935; O 3.530 -1.353 0.885; H 4.451 -1.067 0.982; H 3.114 -1.295 1.782; O -2.639 -2.233 -1.697; H -2.249 -2.869 -2.345; H -2.540 -2.675 -0.826; O 0.190 -2.769 3.977; H -0.648 -2.389 3.620; H 0.259 -3.648 3.575; O -1.249 -3.785 -3.513; H -0.373 -3.373 -3.331; H -1.140 -4.722 -3.289; O 5.617 2.324 -1.217; H 6.079 2.378 -0.365; H 5.918 1.486 -1.604; O -2.111 -1.689 2.912; H -2.844 -1.358 3.451; H -1.971 -1.020 2.205; O -2.002 -3.359 0.766; H -2.259 -2.979 1.637; H -1.873 -4.309 0.907"}, {"species": "[Co(C₅H₇O₂)(OH)(H₂O)₃]⁺", "spin": "singlet", "spins_tried": ["singlet", "quintet"], "coordination_number": 6, "shape": "octahedral", "opposite_each_other": ["H₂O and OH", "H₂O and carbonyl O of C₅H₇O₂", "H₂O and carbonyl O of C₅H₇O₂"], "bonds_to_the_centre": [{"donor": "carbonyl O of C₅H₇O₂", "B3LYP-D4_lengths_Å": [1.858, 1.863], "ωB97M-V_bond_orders": [0.44, 0.44]}, {"donor": "OH", "B3LYP-D4_lengths_Å": [1.844], "ωB97M-V_bond_orders": [0.59]}, {"donor": "H₂O", "B3LYP-D4_lengths_Å": [1.974, 1.977, 2.005], "ωB97M-V_bond_orders": [0.27, 0.27, 0.23]}], "ωB97M-V_charges_e": {"Co": 1.45, "C₅H₇O₂": -0.38, "OH": -0.56, "H₂O, on average": 0.16}, "most_positive_proton": {"on": "O", "ωB97M-V_charge_e": 0.443, "B3LYP-D4_bond_length_Å": 0.973}, "ωB97M-V_levels_eV": {"highest filled": -9.243, "lowest empty": -0.0}, "ωB97M-V_dipole_D": 5.79, "ωB97M-V_SMD_solvation_energy_kJ_per_mol": -286.9, "CCSD_T1_diagnostic": 0.0281, "B3LYP-D4_zero_point_energy_kJ_per_mol": 534.4, "symmetry_number": 1, "searched": {"relaxations by the learned potential": 660, "constitutions ranked by DFT": 51, "forms that DFT began to relax": 29}, "other_forms": [{"form": "[Co(C₅H₇O₂)(OH)(H₂O)₃]⁺", "spin": "quintet", "shape": "octahedral", "donors": {"carbonyl O of C₅H₇O₂": 2, "OH": 1, "H₂O": 3}, "free_energy_above_it_with_no_outer_waters_kJ_per_mol": {"ωB97M-V": 29.4, "PBE0-D3(BJ)": -7.7, "r²SCAN-D4": 22.1, "LC-ωPBE-D3(BJ)": 28.6}}], "B3LYP-D4_harmonic_wavenumbers_cm⁻¹": "68i 49 69 75 80 98 128 156 171 175 192 200 208 225 228 269 271 294 318 326 381 413 425 444 481 573 580 600 622 632 672 683 711 731 751 757 816 945 969 974 1026 1034 1038 1051 1216 1311 1355 1360 1384 1418 1420 1429 1446 1555 1581 1589 1596 1602 3039 3040 3117 3117 3166 3167 3235 3706 3719 3726 3774 3788 3789 3797", "B3LYP-D4_atoms_Å": "Co 0.000 0.000 0.000; C 1.285 -2.080 3.347; C 1.368 -1.273 2.086; O 0.231 -0.973 1.566; C 2.609 -0.896 1.557; C 2.770 -0.127 0.395; C 4.141 0.242 -0.092; O 1.807 0.318 -0.326; H 2.278 -2.298 3.758; H 0.756 -3.024 3.139; H 0.688 -1.529 4.092; H 3.505 -1.214 2.086; H 4.926 -0.142 0.570; H 4.219 1.338 -0.164; H 4.283 -0.163 -1.107; O 0.004 -1.516 -1.050; O -1.946 -0.178 0.295; O -0.048 1.727 1.017; O -0.435 1.021 -1.632; H -0.295 0.459 -2.415; H 0.714 1.825 1.614; H -2.115 -0.634 1.139; H 0.136 -2.278 -0.464; H -2.310 -0.769 -0.389; H -0.833 1.816 1.584; H 0.150 1.789 -1.754", "its_clusters_with_outer_waters": [{"hydrogen_bonds_given_to_the_outer_waters": 7, "hydrogen_bonds_taken_from_them": 4, "ωB97M-V_charge_on_them_e": 0.26, "B3LYP-D4_bonds_to_the_centre_Å": {"carbonyl O of C₅H₇O₂": [1.869, 1.871], "OH": [1.876], "H₂O": [1.947, 1.973, 1.979]}, "ωB97M-V_chemical_potential_less_that_with_no_outer_waters_kJ_per_mol": -29.4}], "the_first_cluster's_B3LYP-D4_atoms_Å": "Co 0.000 0.000 0.000; C 2.123 -1.929 3.012; C 1.875 -1.209 1.719; O 0.657 -0.863 1.522; C 2.930 -0.933 0.839; C 2.782 -0.204 -0.352; C 3.972 0.095 -1.217; O 1.676 0.264 -0.788; H 3.176 -2.215 3.125; H 1.488 -2.827 3.056; H 1.827 -1.277 3.849; H 3.926 -1.282 1.107; H 4.901 -0.303 -0.790; H 4.060 1.185 -1.348; H 3.808 -0.341 -2.216; O -0.193 -1.604 -0.953; O -1.797 -0.207 0.789; O 0.241 1.776 0.840; O -0.865 0.873 -1.510; H -0.209 1.158 -2.204; H 0.948 1.803 1.543; H -1.796 -0.971 1.433; H 0.016 -2.367 -0.376; H -2.389 -0.526 0.066; H -0.605 2.129 1.233; H -1.428 1.665 -1.302; O -0.716 4.600 -2.493; H 0.092 4.244 -2.032; H -0.666 5.566 -2.429; O 0.961 -1.311 -3.377; H 0.408 -1.809 -3.996; H 0.549 -1.460 -2.479; O 2.242 1.899 2.620; H 2.934 1.314 2.269; H 2.644 2.782 2.625; O -2.442 3.041 -1.115; H -3.294 2.975 -1.571; H -1.920 3.725 -1.608; O -2.219 2.511 1.583; H -2.408 2.830 0.671; H -2.419 1.557 1.530; O 1.361 3.325 -1.327; H 0.981 2.849 -0.558; H 1.403 2.639 -2.024; O -2.791 -1.706 -1.266; H -1.782 -1.745 -1.279; H -3.074 -1.412 -2.143; O -3.996 -3.292 0.592; H -3.953 -4.228 0.343; H -3.622 -2.799 -0.179; O -0.675 3.187 -4.898; H -1.578 2.886 -5.082; H -0.756 3.759 -4.099; O -1.977 -2.479 2.200; H -2.156 -2.526 3.151; H -2.779 -2.846 1.742; O 0.907 1.457 -3.431; H 0.359 1.899 -4.118; H 0.959 0.492 -3.627; O 0.013 -3.866 0.805; H -0.665 -3.448 1.383; H -0.439 -4.620 0.399"}], "run_times": ["a search by a learned potential (OrbMol-v2, with a cheap continuum), with single points and forces by B3LYP-D4 in C-PCM water in PySCF, 4 runs (29 to 33 atoms): 534 to 3,119 s each on 16 vCPUs (AMD EPYC).", "relaxation of the likeliest forms by B3LYP-D4 in C-PCM water, in PySCF, 4 runs (29 to 30 atoms): 641 to 1,915 s each on 8 vCPUs (AMD EPYC).", "a search by a learned potential (OrbMol-v2, with a cheap continuum and a closed-shell stand-in for the centre), with single points and forces by B3LYP-D4 in C-PCM water in PySCF, 2 runs (29 to 30 atoms): 848 to 1,384 s each on 16 vCPUs (AMD EPYC, Intel Xeon).", "relaxation of the likeliest forms by B3LYP-D4 in C-PCM water, in PySCF, 2 runs (26 to 33 atoms): 2,806 to 5,769 s each on 16 vCPUs (AMD EPYC, Intel Xeon).", "a search by a learned potential (OrbMol-v2, with a cheap continuum), with single points by B3LYP-D4 in C-PCM water in PySCF (3 atoms): 18 s on 8 vCPUs (AMD EPYC).", "relaxation of the likeliest forms by B3LYP-D4 in C-PCM water, in PySCF (3 atoms): 17 s on 4 vCPUs (AMD EPYC).", "vibrations by B3LYP-D4 in C-PCM water, in PySCF (3 atoms): 5 s on 4 vCPUs (AMD EPYC).", "def2-TZVPD single points in PySCF, in four functionals in SMD water, and in ωB97M-V also in C-PCM and a vacuum, 16 runs (3 to 27 atoms): 11 to 2,526 s each on 4 vCPUs (AMD EPYC, Intel Xeon).", "def2-TZVPD single points in PySCF, in four functionals in SMD water, and in ωB97M-V also in C-PCM and a vacuum (30 atoms): 1,051 s on 8 vCPUs (AMD EPYC).", "vibrations by B3LYP-D4 in C-PCM water, in PySCF, 4 runs (26 to 27 atoms): 887 to 1,228 s each on 16 vCPUs (AMD EPYC, Intel Xeon).", "a search of outer waters by a learned potential (OrbMol-v2, with a cheap continuum), 3 runs (62 to 63 atoms): 741 to 1,626 s each on 32 vCPUs (AMD EPYC, Intel Xeon).", "relaxation with outer waters by B3LYP-D4 in C-PCM water, in PySCF, 2 runs (63 atoms): 1,707 to 2,339 s each on 32 vCPUs (AMD EPYC).", "def2-TZVPD single points in PySCF, in three functionals in SMD water, 3 runs (62 to 63 atoms): 1,955 to 2,737 s each on 32 vCPUs (Intel Xeon).", "vibrations with outer waters by B3LYP-D4 in C-PCM water, in PySCF, 11 runs (62 to 63 atoms): 2,240 to 5,774 s each on 32 vCPUs (AMD EPYC, Intel Xeon).", "relaxation with outer waters by B3LYP-D4 in C-PCM water, in PySCF (62 atoms): 1,465 s on 16 vCPUs (AMD EPYC)."]}